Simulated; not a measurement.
{"formula": "La3Ir4Ge4", "space_group": "Immm", "property": "Bader charges", "method": {"name": "r²SCAN, with Bader's analysis of the density", "program": "our DFT code", "known_error": "In our tests on over 100 crystals, our DFT code's and VASP's mean charges of an element differed by 0.01 e in the median, and by about 0.3 e at most, in perchlorates, where our DFT code's match a calculation with all the electrons."}, "notes": ["Sites are numbered by element in the order of the structure's list, and are given only where an element's atoms differ by 0.05 e or more.", "A Bader charge is not an oxidation state: in a salt it's usually smaller, and in an alloy it also counts how the atoms share the space.", "Our own script averages the atoms' charges, and gives any maximum of the density on a bond between two like atoms of a non-metal or metalloid to those atoms.", "Electrons between the atoms, as in an electride, count as an atom's unless the density has a maximum there.", "The values leave out spin–orbit coupling."], "values": {"mean_charges_e": {"La": 1.61, "Ir": -1.1, "Ge": -0.11}, "charges_of_unlike_sites_e": {"La1": 1.57, "La2": 1.63, "Ir1": -0.85, "Ir2": -1.34, "Ge1": -0.49, "Ge2": 0.27}, "mean_basin_volumes_Å3": {"La": 20.8, "Ir": 23.4, "Ge": 17.5}}, "structure": {"cell": {"a": 4.202, "b": 4.241, "c": 25.372}, "sites": [["La", "2a", 0, 0, 0], ["La", "4j", 0.5, 0, 0.3554], ["Ir", "4i", 0, 0, 0.2496], ["Ir", "4j", 0.5, 0, 0.1001], ["Ge", "4i", 0, 0, 0.4505], ["Ge", "4j", 0.5, 0, 0.1979]], "relaxed_in": "r²SCAN", "starting_structure": "a calculated one, made by putting other elements into a structure from the Materials Project or the Crystallography Open Database and relaxing it with the learned potential PET-OMat"}, "ground_state": {"method": "r²SCAN", "program": "our DFT code", "energy_above_hull_meV_per_atom": 0, "magnetic_order": "none"}, "run_times": {"this_property": ["Our DFT code, r²SCAN single point with Bader charges (11 atoms, 400 k-points): 58 s on 4 vCPUs (AMD EPYC)."]}}